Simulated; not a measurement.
{"formula": "Sr3Au4In", "space_group": "Immm", "property": "orbital make-up of the electronic states", "method": {"name": "r²SCAN, with Löwdin's projections of the states", "program": "our DFT code", "known_error": "In our tests on 61 crystals, our DFT code and VASP agreed within 0.05 eV on a centre and 1 point on a share nine times in ten, but another choice of orbitals often changes a share by 10 to 60% of itself, and typically moves a centre by 0.1 eV, or by 0.3 for an early metal's d and 0.7 for a metal's p."}, "notes": ["Our DFT code projects the states on free atoms' orbitals, made orthogonal by Löwdin's method, and our own script averages over energy, so counts and shares are approximate.", "A shell's centre is the mean energy of the middle 80% of its filled states, over all its element's atoms, and its marks are the means around their 10% and 90% points. Its count includes its share of the bonds, so a formally empty shell has one too.", "Energies are from the Fermi level, and states are counted down to −12 eV, or −17 for In 5s and In 5p. A shell may have gaps between its marks, so its centre is a mean and needn't be a level. Weight in a distant band can pull a mark far out, and the centre too.", "Densities of states are of both spins, and are converged to about 5%, except beside narrow peaks and in dips. Those at the Fermi level are averaged over about 0.1 eV, so beside a steep edge they take in its tail.", "The rest of the states lies in shells that aren't named, such as most elements' outer s, or in no orbital, as between the atoms. Most metals' empty p shells aren't projected on, so their neighbours' counts and shares take in part of that weight.", "The empty d shell of Sr is projected on for the shares, and not for the counts.", "The d shell of Sr is wide enough to take in part of the neighbours' states, so its weight at the Fermi level can be too high.", "These states are calculated without spin–orbit coupling, which would split Au 5d and In 5p."], "values": {"filled_shells": {"Au 5d": {"electrons_per_atom": 9.8, "centre_eV": -4.67, "lower_mark_eV": -5.5, "upper_mark_eV": -4.0}, "In 5s": {"electrons_per_atom": 1.6, "centre_eV": -5.41, "lower_mark_eV": -7.5, "upper_mark_eV": -1.2}, "In 5p": {"electrons_per_atom": 2.6, "centre_eV": -2.56, "lower_mark_eV": -5.5, "upper_mark_eV": -0.3}}, "states_at_the_fermi_level_per_eV_per_atom": 0.47, "mean_states_per_eV_per_atom_in_ranges_from_the_fermi_level": {"−1.5 to 0 eV": 0.3, "−0.3 to 0 eV": 0.51, "0 to 0.3 eV": 0.45, "0 to 1.5 eV": 0.6}, "shares_at_the_fermi_level_percent": {"Sr 4d": 40, "In 5p": 18, "Au 5d": 5, "In 5s": 2, "the rest": 35}, "states_at_the_fermi_level_per_eV_per_atom_of_its_element": {"Sr 4d": 0.49, "Au 5d": 0.048, "In 5s": 0.074, "In 5p": 0.67}}, "structure": {"cell": {"a": 4.41, "b": 6.934, "c": 15.45}, "sites": [["Sr", "2a", 0, 0, 0], ["Sr", "4j", 0.5, 0, 0.3109], ["Au", "8l", 0, 0.3013, 0.3789], ["In", "2c", 0.5, 0.5, 0]], "relaxed_in": "r²SCAN", "starting_structure": "a calculated one from the Alexandria database"}, "ground_state": {"method": "r²SCAN", "program": "our DFT code", "energy_above_hull_meV_per_atom": 95, "magnetic_order": "none"}, "notes_on_the_results": {"notes": ["Within 1.5 eV of the Fermi level the density of states, per eV and atom and averaged over about 0.1 eV, is highest (0.78) at +1.25 eV. Within 1.5 eV of the Fermi level it is lowest (0.18) at −1.40 eV."]}, "run_times": {"this_property": ["Our DFT code, r²SCAN single point with density of states, 2 runs (8 atoms, 9×9×9 k-mesh, 16×16×16 k-mesh for the density of states): 53 to 99 s each on 16 vCPUs.", "Of these, the runs added for the analysis of the shells (methods run: r²SCAN) used 26 vCPU-minutes.", "Of these, the runs added for the analysis of the Fermi level (methods run: r²SCAN) used 14 vCPU-minutes.", "A calculation may also rest on runs that weren't added for it."]}}